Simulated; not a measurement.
{"material": "amorphous La₀.₉Ti₀.₁O₁.₅₅ on GaP", "family": "amorphous insulators on silicon, germanium and other cubic channels", "design": {"channel": "GaP", "host": "La", "guest": "Ti", "share": 0.1, "nitrogen": 0}, "what": "one periodic stack of amorphous La₀.₉Ti₀.₁O₁.₅₅ and GaP(001), with two interfaces", "formula": "Ga48La38Ti4O77P40", "method": "A stack is periodic, with two abrupt interfaces on GaP(001), and has no native oxide, interlayer, hydrogen or fixed charge. Both of the channel's faces end in Ga. The insulator has just enough extra anions to take the electrons of the faces' cut bonds. The insulator was melted and quenched between the faces by the learned potential PET-MAD, with every mass set to 25 u, under restraints that keep the channel whole, its back bonds free of anions, the anions apart and the film unpolarised. Then r²SCAN relaxed it for up to about eight steps at one k-point, with the channel's inner planes held, and lined up the two sides by the potentials at their atoms. The insulator's edges are medians over 6 cells of the glass alone, which PET-MAD quenched and r²SCAN relaxed. They are from PBE0 with 1/ε∞ of exact exchange, in one snapshot of PET-MAD's zero-point and 300 K vibrations. The channel's edges are HSE06's at r²SCAN's lattice, with the valence edge raised as spin–orbit coupling raises r²SCAN's. The code is our DFT code, but for the channel's lattice and spin–orbit shift and the glass's ε∞, which are VASP's.", "check_against_measurements": {"summary": "This method failed its check, against internal photoemission from one group on 12 channels and photoemission from seven groups on silicon. Between channels, a change in the insulator's conduction edge over the channel's valence edge was 0.68 eV off (root mean square), where 0.5 was allowed and predicting no change gives 0.70. A change of insulator was 0.69 eV off for electrons, against 0.64, and 0.87 for holes, against 0.92. Without silica, both were about twice as far off as predicting no change. Against internal photoemission, the conduction edges of insulators other than silica lay 0.5 eV too low on silicon, on average, and 0.5 eV too high on germanium. Barriers for holes were 0.7 eV too high on average, and Al₂O₃'s and HfO₂'s on silicon 0.9 to 2.3 eV too high. Nine of the alloy channels weren't compared, SiGe among them. The channel's gap, which the barrier for electrons subtracts, is unchecked, as are the density, the permittivity and the bonds.", "properties": {}}, "caveats": ["The potential feels no long-range field, and it sets where the ions near the interface end up, and so the interface's dipole. Melting eight pairs again in r²SCAN moved their mean barriers by up to 0.7 eV, and the standard errors leave that out.", "A stack has a gap if r²SCAN gives it over 0.3 eV at its one k-point. The others are averaged in, and the mean is unsound if they are the majority.", "By our own rule, a cell is partly crystallised if its cations' strongest Bragg peak is over half a perfect crystal's. Glassy ones have 0.15 to 0.4 of it, and some lie between.", "The hybrid's gaps of these glasses can miss those of real films by about 2 eV either way. Silica's is 9.9 eV against a measured 8.9 (Afanas'ev and Stesmans, 2000)."], "this_stack": {"electron_barrier_ev": 1.202, "hole_barrier_ev": 1.676, "r2scan_gap_at_one_k_point_ev": 2.096}, "mean_of_all_stacks": {"electron_barrier_ev": 1.304, "hole_barrier_ev": 1.574, "percent_with_a_gap": 100.0}, "partly_crystallised": false, "strongest_bragg_peak_of_the_cations": 0.246, "mean_atom_of_the_channel_faces": {"bonds_to_insulator_anions": 1.938, "bonds_to_insulator_cations": 0.0, "bonds_along_the_face": 0.0, "share_with_under_four_bonds": 0.062}, "largest_force_left_ev_angstrom": 0.557, "quench_ps": 13.8, "structure_from_learned_potential": {"lattice_angstrom": [[10.9, 0.0, 0.0], [0.0, 10.9, 0.0], [0.0, 0.0, 33.448]], "sites_fractional": [["Ga", 0.0087, 0.0166, 0.398], ["Ga", 0.2289, 0.2316, 0.404], ["Ga", 0.018, 0.5109, 0.4046], ["Ga", 0.2212, 0.7194, 0.3933], ["Ga", 0.5075, 0.0127, 0.4128], ["Ga", 0.7386, 0.2373, 0.4112], ["Ga", 0.4669, 0.4382, 0.4143], ["Ga", 0.7874, 0.7726, 0.406], ["P", 0.1239, 0.373, 0.3637], ["P", 0.3744, 0.118, 0.3682], ["P", 0.1295, 0.8791, 0.3621], ["P", 0.3848, 0.6111, 0.3708], ["P", 0.6213, 0.3698, 0.3702], ["P", 0.8703, 0.1363, 0.3648], ["P", 0.6242, 0.8722, 0.3717], ["P", 0.8791, 0.623, 0.3655], ["Ga", 0.9977, 0.2525, 0.3241], ["Ga", 0.2571, 0.003, 0.3239], ["Ga", 0.9982, 0.7483, 0.3237], ["Ga", 0.2523, 0.4983, 0.3253], ["Ga", 0.4986, 0.2468, 0.3269], ["Ga", 0.7459, 0.9988, 0.3275], ["Ga", 0.5033, 0.7487, 0.3281], ["Ga", 0.7464, 0.4983, 0.3269], ["P", 0.125, 0.125, 0.2851], ["P", 0.375, 0.375, 0.2851], ["P", 0.125, 0.625, 0.2851], ["P", 0.375, 0.875, 0.2851], ["P", 0.625, 0.125, 0.2851], ["P", 0.875, 0.375, 0.2851], ["P", 0.625, 0.625, 0.2851], ["P", 0.875, 0.875, 0.2851], ["Ga", 0.0, 0.0, 0.2444], ["Ga", 0.25, 0.25, 0.2444], ["Ga", 0.0, 0.5, 0.2444], ["Ga", 0.25, 0.75, 0.2444], ["Ga", 0.5, 0.0, 0.2444], ["Ga", 0.75, 0.25, 0.2444], ["Ga", 0.5, 0.5, 0.2444], ["Ga", 0.75, 0.75, 0.2444], ["P", 0.125, 0.375, 0.2037], ["P", 0.375, 0.125, 0.2037], ["P", 0.125, 0.875, 0.2037], ["P", 0.375, 0.625, 0.2037], ["P", 0.625, 0.375, 0.2037], ["P", 0.875, 0.125, 0.2037], ["P", 0.625, 0.875, 0.2037], ["P", 0.875, 0.625, 0.2037], ["Ga", 0.0, 0.25, 0.1629], ["Ga", 0.25, 0.0, 0.1629], ["Ga", 0.0, 0.75, 0.1629], ["Ga", 0.25, 0.5, 0.1629], ["Ga", 0.5, 0.25, 0.1629], ["Ga", 0.75, 0.0, 0.1629], ["Ga", 0.5, 0.75, 0.1629], ["Ga", 0.75, 0.5, 0.1629], ["P", 0.125, 0.125, 0.1222], ["P", 0.375, 0.375, 0.1222], ["P", 0.125, 0.625, 0.1222], ["P", 0.375, 0.875, 0.1222], ["P", 0.625, 0.125, 0.1222], ["P", 0.875, 0.375, 0.1222], ["P", 0.625, 0.625, 0.1222], ["P", 0.875, 0.875, 0.1222], ["Ga", 0.0024, 0.9967, 0.0806], ["Ga", 0.2479, 0.252, 0.0833], ["Ga", 0.9958, 0.5031, 0.0813], ["Ga", 0.2531, 0.7477, 0.0819], ["Ga", 0.4953, 0.0044, 0.0826], ["Ga", 0.7437, 0.2566, 0.0803], ["Ga", 0.5051, 0.4986, 0.0811], ["Ga", 0.751, 0.7514, 0.082], ["P", 0.121, 0.3735, 0.0426], ["P", 0.3779, 0.1377, 0.0425], ["P", 0.1316, 0.8678, 0.0394], ["P", 0.3818, 0.6259, 0.0414], ["P", 0.6303, 0.386, 0.0358], ["P", 0.8749, 0.1312, 0.0395], ["P", 0.612, 0.8694, 0.0416], ["P", 0.8841, 0.6406, 0.0391], ["Ga", 0.0252, 0.2366, 0.9992], ["Ga", 0.2459, 0.0157, 0.0062], ["Ga", 0.0353, 0.7265, 0.9946], ["Ga", 0.2574, 0.494, 0.0056], ["Ga", 0.4716, 0.2832, 0.998], ["Ga", 0.7424, 0.9969, 0.0097], ["Ga", 0.5115, 0.7295, 0.9963], ["Ga", 0.7517, 0.5403, 0.9969], ["La", 0.9506, 0.8118, 0.4822], ["O", 0.3452, 0.7472, 0.7333], ["La", 0.4224, 0.3222, 0.8523], ["La", 0.5964, 0.2341, 0.7545], ["O", 0.577, 0.9848, 0.7745], ["O", 0.0947, 0.8083, 0.5423], ["La", 0.3925, 0.5646, 0.6039], ["La", 0.8699, 0.7112, 0.8679], ["La", 0.1643, 0.8543, 0.7151], ["O", 0.2595, 0.2278, 0.5967], ["O", 0.6203, 0.6192, 0.9734], ["O", 0.1218, 0.6292, 0.7035], ["O", 0.4662, 0.992, 0.4653], ["O", 0.655, 0.4947, 0.5409], ["Ti", 0.515, 0.4259, 0.5164], ["O", 0.5612, 0.1954, 0.9613], ["La", 0.9493, 0.9607, 0.5737], ["O", 0.8701, 0.3098, 0.7816], ["O", 0.9369, 0.0489, 0.6347], ["O", 0.5644, 0.4009, 0.9006], ["O", 0.9409, 0.7256, 0.6067], ["O", 0.509, 0.2597, 0.5184], ["O", 0.1129, 0.0982, 0.9837], ["O", 0.8768, 0.6799, 0.5334], ["O", 0.5127, 0.9854, 0.6439], ["O", 0.2299, 0.0333, 0.6831], ["Ti", 0.9221, 0.171, 0.7584], ["O", 0.779, 0.1144, 0.7275], ["La", 0.6597, 0.5088, 0.8134], ["O", 0.6351, 0.116, 0.4279], ["O", 0.7881, 0.2775, 0.4623], ["La", 0.2957, 0.1379, 0.537], ["O", 0.0173, 0.2825, 0.9465], ["La", 0.0738, 0.9563, 0.8229], ["O", 0.1226, 0.017, 0.892], ["La", 0.4332, 0.2255, 0.6455], ["La", 0.0545, 0.3563, 0.8248], ["O", 0.2756, 0.3278, 0.687], ["La", 0.2323, 0.8176, 0.9214], ["O", 0.8826, 0.0356, 0.7935], ["La", 0.7374, 0.0936, 0.8425], ["O", 0.8855, 0.9258, 0.8673], ["O", 0.2976, 0.8461, 0.8552], ["La", 0.2152, 0.4803, 0.4789], ["O", 0.5895, 0.9683, 0.8671], ["La", 0.5082, 0.6016, 0.9066], ["O", 0.1646, 0.4961, 0.7844], ["O", 0.4491, 0.7836, 0.948], ["O", 0.0799, 0.1696, 0.7934], ["La", 0.2481, 0.1757, 0.7431], ["O", 0.8515, 0.5814, 0.7117], ["O", 0.1085, 0.1255, 0.4294], ["La", 0.2622, 0.649, 0.8295], ["La", 0.6461, 0.5977, 0.696], ["La", 0.0973, 0.1809, 0.653], ["O", 0.4828, 0.0192, 0.5567], ["La", 0.7304, 0.3572, 0.5994], ["O", 0.5848, 0.4588, 0.7456], ["La", 0.7242, 0.3197, 0.933], ["O", 0.1943, 0.3437, 0.8777], ["O", 0.8929, 0.3346, 0.5398], ["O", 0.4555, 0.5387, 0.8336], ["O", 0.9061, 0.8977, 0.4213], ["O", 0.7124, 0.916, 0.593], ["La", 0.9827, 0.6266, 0.7645], ["La", 0.4657, 0.9233, 0.7145], ["La", 0.9774, 0.1931, 0.4888], ["O", 0.5092, 0.3949, 0.6075], ["O", 0.0294, 0.1926, 0.7165], ["La", 0.2253, 0.1781, 0.9235], ["O", 0.0106, 0.7908, 0.9437], ["Ti", 0.5413, 0.9198, 0.5952], ["O", 0.8443, 0.484, 0.9549], ["O", 0.9584, 0.506, 0.8656], ["O", 0.5152, 0.752, 0.5906], ["La", 0.8308, 0.4895, 0.4915], ["O", 0.5262, 0.477, 0.4642], ["O", 0.3967, 0.1304, 0.8835], ["O", 0.7468, 0.5479, 0.6318], ["O", 0.0577, 0.7397, 0.8255], ["O", 0.6255, 0.284, 0.8224], ["O", 0.3947, 0.2091, 0.7932], ["Ti", 0.043, 0.668, 0.5642], ["O", 0.2485, 0.9712, 0.7704], ["La", 0.0649, 0.4813, 0.9238], ["O", 0.4643, 0.1426, 0.7109], ["La", 0.9363, 0.0129, 0.9276], ["O", 0.7396, 0.9762, 0.9571], ["La", 0.7285, 0.6916, 0.5818], ["O", 0.0818, 0.0991, 0.5471], ["O", 0.6795, 0.6309, 0.8713], ["La", 0.0875, 0.3694, 0.5704], ["O", 0.3699, 0.4899, 0.533], ["O", 0.2568, 0.6182, 0.8963], ["O", 0.1443, 0.5731, 0.5996], ["O", 0.3178, 0.9954, 0.9564], ["O", 0.7992, 0.6916, 0.4544], ["La", 0.6231, 0.0848, 0.4973], ["La", 0.7696, 0.8763, 0.7619], ["O", 0.3273, 0.3502, 0.431], ["La", 0.9733, 0.5608, 0.6562], ["O", 0.1498, 0.6041, 0.9786], ["La", 0.5276, 0.0009, 0.9312], ["O", 0.0019, 0.4296, 0.452], ["O", 0.8208, 0.1746, 0.8967], ["O", 0.1247, 0.6377, 0.4289], ["O", 0.0644, 0.5419, 0.5255], ["O", 0.663, 0.2091, 0.6405], ["O", 0.966, 0.361, 0.6277], ["O", 0.8603, 0.9985, 0.5083], ["O", 0.6602, 0.8289, 0.7032], ["O", 0.1748, 0.2945, 0.5073], ["La", 0.4162, 0.998, 0.8247], ["O", 0.9808, 0.8357, 0.7467], ["La", 0.7431, 0.0351, 0.6629], ["La", 0.3073, 0.5339, 0.7196], ["O", 0.3436, 0.3773, 0.9748], ["O", 0.7944, 0.6846, 0.7972], ["O", 0.4402, 0.5836, 0.6688]]}, "structure_after_r2scan": {"lattice_angstrom": [[10.9, 0.0, 0.0], [0.0, 10.9, 0.0], [0.0, 0.0, 33.448]], "sites_fractional": [["Ga", 0.0087, 0.0155, 0.3987], ["Ga", 0.2271, 0.2316, 0.4051], ["Ga", 0.0151, 0.5114, 0.405], ["Ga", 0.2206, 0.7182, 0.3942], ["Ga", 0.5068, 0.0098, 0.4126], ["Ga", 0.7351, 0.2356, 0.4118], ["Ga", 0.4647, 0.4379, 0.4154], ["Ga", 0.7863, 0.772, 0.4058], ["P", 0.1227, 0.3731, 0.3642], ["P", 0.373, 0.1182, 0.3686], ["P", 0.1296, 0.8785, 0.3623], ["P", 0.3841, 0.6103, 0.371], ["P", 0.6194, 0.37, 0.3705], ["P", 0.8697, 0.1358, 0.3651], ["P", 0.6246, 0.8722, 0.3711], ["P", 0.8781, 0.6233, 0.3651], ["Ga", 0.9973, 0.252, 0.3243], ["Ga", 0.2569, 0.0029, 0.324], ["Ga", 0.9986, 0.7483, 0.3239], ["Ga", 0.2516, 0.4978, 0.3257], ["Ga", 0.4982, 0.2466, 0.3272], ["Ga", 0.7462, 0.9987, 0.3275], ["Ga", 0.5027, 0.7482, 0.3282], ["Ga", 0.7452, 0.4975, 0.327], ["P", 0.125, 0.125, 0.2851], ["P", 0.375, 0.375, 0.2851], ["P", 0.125, 0.625, 0.2851], ["P", 0.375, 0.875, 0.2851], ["P", 0.625, 0.125, 0.2851], ["P", 0.875, 0.375, 0.2851], ["P", 0.625, 0.625, 0.2851], ["P", 0.875, 0.875, 0.2851], ["Ga", 0.0, 0.0, 0.2444], ["Ga", 0.25, 0.25, 0.2444], ["Ga", 0.0, 0.5, 0.2444], ["Ga", 0.25, 0.75, 0.2444], ["Ga", 0.5, 0.0, 0.2444], ["Ga", 0.75, 0.25, 0.2444], ["Ga", 0.5, 0.5, 0.2444], ["Ga", 0.75, 0.75, 0.2444], ["P", 0.125, 0.375, 0.2037], ["P", 0.375, 0.125, 0.2037], ["P", 0.125, 0.875, 0.2037], ["P", 0.375, 0.625, 0.2037], ["P", 0.625, 0.375, 0.2037], ["P", 0.875, 0.125, 0.2037], ["P", 0.625, 0.875, 0.2037], ["P", 0.875, 0.625, 0.2037], ["Ga", 0.0, 0.25, 0.1629], ["Ga", 0.25, 0.0, 0.1629], ["Ga", 0.0, 0.75, 0.1629], ["Ga", 0.25, 0.5, 0.1629], ["Ga", 0.5, 0.25, 0.1629], ["Ga", 0.75, 0.0, 0.1629], ["Ga", 0.5, 0.75, 0.1629], ["Ga", 0.75, 0.5, 0.1629], ["P", 0.125, 0.125, 0.1222], ["P", 0.375, 0.375, 0.1222], ["P", 0.125, 0.625, 0.1222], ["P", 0.375, 0.875, 0.1222], ["P", 0.625, 0.125, 0.1222], ["P", 0.875, 0.375, 0.1222], ["P", 0.625, 0.625, 0.1222], ["P", 0.875, 0.875, 0.1222], ["Ga", 0.997, 0.998, 0.0789], ["Ga", 0.2481, 0.2512, 0.0835], ["Ga", 0.996, 0.5023, 0.0814], ["Ga", 0.2529, 0.747, 0.0818], ["Ga", 0.496, 0.0012, 0.0821], ["Ga", 0.7467, 0.2552, 0.0801], ["Ga", 0.5046, 0.4995, 0.0817], ["Ga", 0.7485, 0.7576, 0.08], ["P", 0.1216, 0.3716, 0.0435], ["P", 0.3749, 0.1333, 0.0434], ["P", 0.1273, 0.8632, 0.0399], ["P", 0.3837, 0.6264, 0.0419], ["P", 0.6297, 0.386, 0.0383], ["P", 0.8687, 0.132, 0.0373], ["P", 0.6153, 0.8814, 0.0389], ["P", 0.8824, 0.6371, 0.0398], ["Ga", 0.0244, 0.2346, 0.9995], ["Ga", 0.2416, 0.0107, 0.0069], ["Ga", 0.0356, 0.715, 0.9951], ["Ga", 0.2649, 0.4856, 0.0074], ["Ga", 0.483, 0.2726, 0.0009], ["Ga", 0.7049, 0.0436, 0.0008], ["Ga", 0.5168, 0.7308, 0.997], ["Ga", 0.7501, 0.532, 0.9984], ["La", 0.938, 0.8139, 0.4837], ["O", 0.3373, 0.7343, 0.7397], ["La", 0.4201, 0.3145, 0.855], ["La", 0.59, 0.221, 0.7572], ["O", 0.5742, 0.9767, 0.7757], ["O", 0.0814, 0.8076, 0.5435], ["La", 0.3796, 0.5606, 0.6046], ["La", 0.8706, 0.6919, 0.8714], ["La", 0.1615, 0.8444, 0.718], ["O", 0.247, 0.2266, 0.5989], ["O", 0.6221, 0.6164, 0.975], ["O", 0.1119, 0.6219, 0.7057], ["O", 0.4654, 0.9837, 0.4645], ["O", 0.6486, 0.492, 0.5422], ["Ti", 0.5094, 0.4248, 0.5169], ["O", 0.596, 0.1626, 0.9751], ["La", 0.9337, 0.9583, 0.575], ["O", 0.8674, 0.3086, 0.7833], ["O", 0.9221, 0.0456, 0.6359], ["O", 0.5383, 0.3802, 0.9118], ["O", 0.9281, 0.7233, 0.6073], ["O", 0.501, 0.2588, 0.5195], ["O", 0.1056, 0.09, 0.9848], ["O", 0.8662, 0.6782, 0.5338], ["O", 0.5001, 0.976, 0.6449], ["O", 0.2144, 0.0291, 0.6854], ["Ti", 0.9165, 0.1688, 0.7599], ["O", 0.7746, 0.1126, 0.7286], ["La", 0.6612, 0.4966, 0.8124], ["O", 0.6313, 0.1147, 0.4278], ["O", 0.7823, 0.2766, 0.4627], ["La", 0.286, 0.1384, 0.5392], ["O", 0.0331, 0.285, 0.9474], ["La", 0.0644, 0.9421, 0.824], ["O", 0.1178, 0.0053, 0.8929], ["La", 0.4237, 0.2196, 0.6467], ["La", 0.055, 0.345, 0.8264], ["O", 0.2726, 0.3204, 0.689], ["La", 0.2309, 0.808, 0.9217], ["O", 0.8727, 0.0304, 0.7945], ["La", 0.7362, 0.0764, 0.8462], ["O", 0.882, 0.9091, 0.8686], ["O", 0.2956, 0.8367, 0.8558], ["La", 0.2056, 0.4796, 0.48], ["O", 0.5852, 0.9446, 0.867], ["La", 0.5056, 0.5866, 0.9091], ["O", 0.1654, 0.486, 0.7856], ["O", 0.4494, 0.7754, 0.948], ["O", 0.0722, 0.1577, 0.7948], ["La", 0.2424, 0.1667, 0.7446], ["O", 0.8414, 0.5836, 0.7141], ["O", 0.1069, 0.1249, 0.43], ["La", 0.2677, 0.6417, 0.8288], ["La", 0.6351, 0.5895, 0.6966], ["La", 0.0838, 0.1764, 0.6549], ["O", 0.4698, 0.0178, 0.5575], ["La", 0.7209, 0.3527, 0.6003], ["O", 0.5737, 0.4479, 0.7459], ["La", 0.7412, 0.3437, 0.92], ["O", 0.199, 0.3346, 0.8781], ["O", 0.8833, 0.3318, 0.5401], ["O", 0.4615, 0.5315, 0.8372], ["O", 0.9045, 0.8971, 0.4212], ["O", 0.6994, 0.9126, 0.5937], ["La", 0.9796, 0.6143, 0.7667], ["La", 0.4609, 0.9126, 0.7173], ["La", 0.9691, 0.1913, 0.4898], ["O", 0.4973, 0.3917, 0.6087], ["O", 0.0243, 0.1988, 0.7187], ["La", 0.2198, 0.1649, 0.9238], ["O", 0.0112, 0.7723, 0.9432], ["Ti", 0.5293, 0.9155, 0.5958], ["O", 0.8491, 0.4774, 0.958], ["O", 0.9572, 0.4848, 0.8693], ["O", 0.5022, 0.7489, 0.5906], ["La", 0.8215, 0.4874, 0.4914], ["O", 0.5305, 0.4726, 0.4646], ["O", 0.3998, 0.1193, 0.8856], ["O", 0.7369, 0.5442, 0.6331], ["O", 0.057, 0.7213, 0.8294], ["O", 0.6282, 0.2771, 0.8284], ["O", 0.3937, 0.1995, 0.7951], ["Ti", 0.0305, 0.6668, 0.5648], ["O", 0.2487, 0.964, 0.7716], ["La", 0.0834, 0.4777, 0.9243], ["O", 0.4625, 0.1313, 0.7121], ["La", 0.9311, 0.9952, 0.9305], ["O", 0.7335, 0.9598, 0.9546], ["La", 0.7155, 0.6854, 0.5823], ["O", 0.0688, 0.0982, 0.5485], ["O", 0.6953, 0.5706, 0.8778], ["La", 0.0757, 0.3674, 0.5717], ["O", 0.3643, 0.492, 0.5322], ["O", 0.2634, 0.6085, 0.897], ["O", 0.1325, 0.5722, 0.6006], ["O", 0.316, 0.9873, 0.9579], ["O", 0.794, 0.6902, 0.4539], ["La", 0.6141, 0.0822, 0.498], ["La", 0.7669, 0.8658, 0.7638], ["O", 0.3244, 0.3512, 0.4318], ["La", 0.9618, 0.5604, 0.6575], ["O", 0.1573, 0.5987, 0.9805], ["La", 0.524, 0.9844, 0.9302], ["O", 0.9945, 0.4293, 0.4518], ["O", 0.8271, 0.1646, 0.8983], ["O", 0.1225, 0.6364, 0.4287], ["O", 0.0548, 0.54, 0.526], ["O", 0.6507, 0.2043, 0.6406], ["O", 0.9551, 0.3607, 0.6289], ["O", 0.8448, 0.999, 0.5091], ["O", 0.653, 0.8224, 0.7057], ["O", 0.166, 0.2937, 0.5081], ["La", 0.412, 0.9898, 0.8257], ["O", 0.9838, 0.8274, 0.7532], ["La", 0.7285, 0.0315, 0.6648], ["La", 0.2994, 0.5218, 0.721], ["O", 0.3508, 0.364, 0.9786], ["O", 0.7906, 0.6761, 0.8017], ["O", 0.4291, 0.584, 0.67]]}, "definitions": "The barrier for holes is the channel's valence edge less the insulator's, and that for electrons is the insulator's conduction edge less the channel's. By our own rule, the glass's valence edge passes over one filled level for every 20 anions, which in oxides usually puts it 0.2 to 0.7 eV under the highest, and with nitrogen can put it further. Its conduction edge passes over up to as many empty levels that are spread over fewer than ten atoms.", "run_times": ["r²SCAN and HSE06 on the channel's crystal in our DFT code (8 atoms): 15 s on 16 vCPUs (AMD EPYC).", "melt, quench and vibrations of the glass with PET-MAD, 6 runs (92 atoms): 1,781 to 1,910 s each on 4 vCPUs (AMD EPYC).", "r²SCAN relaxation of the glass in our DFT code, 6 runs (92 atoms): 167 to 620 s each on 16 vCPUs (AMD EPYC).", "levels of the glass in our DFT code, once with HSE06 and twice with dielectric-dependent PBE0, 6 runs (92 atoms): 241 to 458 s each on 16 vCPUs (AMD EPYC, Intel Xeon).", "melt and quench of the insulator on the channel with PET-MAD, 10 runs (207 atoms): 588 to 1,758 s each on 16 vCPUs (AMD EPYC, Intel Xeon).", "r²SCAN relaxation of the stack in our DFT code, 10 runs (207 atoms): 202 to 767 s each on 16 vCPUs (AMD EPYC, Intel Xeon)."]}